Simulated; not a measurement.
{"formula": "Rh7Ge", "space_group": "Fm-3m", "property": "orbital make-up of the electronic states", "method": {"name": "r²SCAN, with Löwdin's projections of the states", "program": "our DFT code", "known_error": "In our tests on 61 crystals, our DFT code and VASP agreed within 0.05 eV on a centre and 1 point on a share nine times in ten, but another choice of orbitals often changes a share by 10 to 60% of itself, and typically moves a centre by 0.1 eV, or by 0.3 for an early metal's d and 0.7 for a metal's p."}, "notes": ["Our DFT code projects the states on free atoms' orbitals, made orthogonal by Löwdin's method, and our own script averages over energy, so counts and shares are approximate.", "A shell's centre is the mean energy of the middle 80% of its filled states, over all its element's atoms, and its marks are the means around their 10% and 90% points. Its count includes its share of the bonds, so a formally empty shell has one too.", "Energies are from the Fermi level, and states are counted down to −12 eV, or −17 for Ge 4s and Ge 4p. A shell may have gaps between its marks, so its centre is a mean and needn't be a level. Weight in a distant band can pull a mark far out, and the centre too.", "Densities of states are of both spins, and are converged to about 5%, except beside narrow peaks and in dips. Those at the Fermi level are averaged over about 0.1 eV, so beside a steep edge they take in its tail.", "The rest of the states lies in shells that aren't named, such as most elements' outer s, or in no orbital, as between the atoms. Most metals' empty p shells aren't projected on, so their neighbours' counts and shares take in part of that weight."], "values": {"filled_shells": {"Rh 4d": {"electrons_per_atom": 8.2, "centre_eV": -2.97, "lower_mark_eV": -5.4, "upper_mark_eV": -0.7}, "Ge 4s": {"electrons_per_atom": 1.4, "centre_eV": -9.58, "lower_mark_eV": -10.7, "upper_mark_eV": -2.4}, "Ge 4p": {"electrons_per_atom": 2.7, "centre_eV": -4.72, "lower_mark_eV": -6.4, "upper_mark_eV": -2.2}}, "states_at_the_fermi_level_per_eV_per_atom": 0.87, "mean_states_per_eV_per_atom_in_ranges_from_the_fermi_level": {"−1.5 to 0 eV": 1.33, "−0.3 to 0 eV": 0.93, "0 to 0.3 eV": 1.01, "0 to 1.5 eV": 0.81}, "shares_at_the_fermi_level_percent": {"Rh 4d": 91, "Ge 4s": 2, "Ge 4p": 1, "the rest": 5}, "states_at_the_fermi_level_per_eV_per_atom_of_its_element": {"Rh 4d": 0.9, "Ge 4s": 0.14, "Ge 4p": 0.071}}, "structure": {"cell": {"a": 7.608}, "sites": [["Rh", "4a", 0, 0, 0], ["Rh", "24d", 0, 0.25, 0.25], ["Ge", "4b", 0.5, 0.5, 0.5]], "relaxed_in": "r²SCAN", "starting_structure": "a calculated one from the Alexandria database"}, "ground_state": {"method": "r²SCAN", "program": "our DFT code", "energy_above_hull_meV_per_atom": 36, "magnetic_order": "none"}, "notes_on_the_results": {"notes": ["Within 1.5 eV of the Fermi level the density of states, per eV and atom and averaged over about 0.1 eV, is highest (1.83) at −1.30 eV. It stays above half of that from −2.18 to −0.18 eV, which reaches beyond those 1.5 eV. Within 1.5 eV of the Fermi level it is lowest (0.25) at +1.35 eV."]}, "run_times": {"this_property": ["Our DFT code, r²SCAN single point with density of states (8 atoms, 8×8×8 k-mesh, 15×15×15 k-mesh for the density of states): 23 s on 4 vCPUs (AMD EPYC)."]}}